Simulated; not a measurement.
{"formula": "CuMg3O4", "space_group": "Cmmm", "property": "Bader charges", "method": {"name": "r²SCAN+U (U = 3 eV on Cu), with Bader's analysis of the density", "program": "our DFT code", "known_error": "In our tests on over 100 crystals, our DFT code's and VASP's mean charges of an element differed by 0.01 e in the median, and by about 0.3 e at most, in perchlorates, where our DFT code's match a calculation with all the electrons."}, "notes": ["A Bader charge is not an oxidation state: in a salt it's usually smaller, and in an alloy it also counts how the atoms share the space.", "Our own script averages the atoms' charges, and gives any maximum of the density on a bond between two like atoms of a non-metal or metalloid to those atoms.", "The remaining notes are on the crystal's structure and ground state.", "In our tests on ten oxides and oxychlorides of divalent Cu, the gap in r²SCAN with a U missed measured ones by 0.4 eV on average, and was from 1.0 too narrow to 0.4 too wide.", "r²SCAN+U can choose the wrong magnetic order, or give one to a crystal that really has none."], "values": {"mean_charges_e": {"Cu": 1.18, "Mg": 1.75, "O": -1.6}, "mean_basin_volumes_Å3": {"Cu": 8.8, "Mg": 4.5, "O": 13.2}}, "structure": {"cell": {"a": 6.064, "b": 8.175, "c": 3.021}, "sites": [["Cu", "2a", 0, 0, 0], ["Mg", "2b", 0.5, 0, 0], ["Mg", "4f", 0.25, 0.25, 0.5], ["O", "4h", 0.2665, 0, 0.5], ["O", "4i", 0, 0.2418, 0]], "relaxed_in": "r²SCAN+U (U = 3 eV on Cu)", "starting_structure": "a calculated one from the Alexandria database"}, "ground_state": {"method": "r²SCAN+U", "program": "our DFT code", "energy_above_hull_meV_per_atom": 44, "magnetic_order": "antiferromagnetic"}, "run_times": {"this_property": ["Our DFT code, r²SCAN+U single point with Bader charges (16 atoms, 264 k-points, spin-polarised): 22 s on 16 vCPUs (AMD EPYC)."]}}